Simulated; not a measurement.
{"formula": "HfPd4Pt3", "space_group": "Immm", "property": "optical response and colour of a metal", "method": {"name": "r²SCAN", "program": "dft", "known_error": "In our tests on 21 metals, its reflectance near 633 nm missed the measured one by 4 percentage points in the median, but by 19 to 28 in copper, TiN and AuAl₂, and in an earlier test by 38 in VN."}, "notes": ["The spectrum is that of independent particles, without local fields or spin–orbit coupling. The free electrons' damping isn't calculated, but taken as 0.1 eV. The transitions between bands are smeared by 0.1 eV, and their lifetimes, which would smooth peaks and dips, are left out.", "A reflectance is a flat surface's at normal incidence, and the colour is that of its mirror reflection in daylight. They and ε are means over polarisations. The film is free-standing and has that mean ε, and the sunlight is AM1.5G. The sphere is far smaller than the wavelength, and a value for a range is a mean over photon energy.", "The lowest plasmon is taken as the first energy at which ε₁ rises through zero with an ε₂ under 2, or under 5 if that zero is sharp. The strongest peak of energy loss can lie far higher. Over 8 eV ε₁ often grazes zero, so the plasmon can be many eV wide, and another zero could have counted. Its energy hasn't been tested against measurement."], "structure": {"cell": {"a": 3.938, "b": 4.015, "c": 15.731}, "sites": [["Hf", "2a", 0, 0, 0], ["Pd", "4i", 0, 0, 0.2528], ["Pd", "4j", 0.5, 0, 0.125], ["Pt", "2c", 0.5, 0.5, 0], ["Pt", "4j", 0.5, 0, 0.3767]], "relaxed_in": "r²SCAN", "starting_structure": "a guess, made by putting other elements into another crystal's structure, and relaxing or resizing it with learned potentials"}, "values": {"unscreened_plasma_energy_of_free_electrons_eV": 4.11, "least_unscreened_plasma_energy_over_polarisations_eV": 3.25, "polarisation_of_plasmon_and_onset": "along a", "lowest_plasmon_eV": 22.33, "interband_onset_eV": null, "reflectance_percent": {"450 nm": 58, "550 nm": 67, "633 nm": 64, "650 nm": 64}, "permittivity_at_633_nm": {"ε1": -5.9, "ε2": 32}, "interband_ε2": {"0.5 eV": 63, "0.75 eV": 56, "1 eV": 50, "1.25 eV": 44, "1.5 eV": 38, "2 eV": 31, "3 eV": 14, "5 eV": 8.2}, "plasmonic_quality_−ε1/ε2_at_633_nm": 0.19, "colour_CIELAB": {"L*": 85, "a*": -4, "b*": 6, "C*": 7}, "sunlight_absorbed_by_an_opaque_piece_percent": 35, "daylight_through_a_10_nm_film_percent": 15, "width_of_hyperbolic_range_eV": 0.0, "absorption_of_a_small_sphere_in_water_um2_per_um3": {"400 to 700 nm": 13, "700 to 1350 nm": 3.5}, "mean_interband_ε2_from_800_to_2500_nm": 49}, "ground_state": {"method": "r²SCAN", "program": "dft", "energy_above_hull_meV_per_atom": 0, "magnetic_order": "none"}, "notes_on_the_results": {"notes": ["The free electrons' plasma energy is 4.11 eV (4.6 along a, 4.4 along b and 3.3 along c). The plasmon is given for light polarised along a, where the crystal conducts best. That polarisation's ε₁ first rises through zero at 1.01 eV, but with an ε₂ of 52 that is too damped to count as a plasmon. The lowest zero that is sharp, or has little loss, is the plasmon at 22.33 eV.", "For light polarised along a, the ε₂ of the transitions between bands is already over 1 at 0.3 eV, the lowest energy that is looked at, so no onset is given. A clear window, in which it stays under 1 just above the plasmon, is looked for only where the plasmon lies under 5 eV.", "At 633 nm, depending on the polarisation, it reflects 66% along a, 59% along b and 66% along c, a contrast of 7 points.", "The absorption of a small sphere of it in water has no strong, clear peak between 0.5 and 5 eV, but rises to 66 μm² per μm³ by 5 eV. The sphere's plasmon needs ε₁ near −3.5 and a small ε₂.", "From 0.56 eV to 1.74 eV, ε₁ is negative for one polarisation and positive for another. But to count as hyperbolic it has to be larger in size than ε₂ in both, and no such range is 0.05 eV wide. Within that stretch it comes nearest at 1.08 eV, where ε is −0.71 + 55i along a, −15 + 45i along b and 12 + 49i along c."]}, "run_times": {"this_property": ["r²SCAN single point with independent-particle optics (8 atoms, 512 k-points, 156 bands, k·p interpolation between the k-points): 3.0 min on 4 vCPUs (AMD EPYC)."]}}